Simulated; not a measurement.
{"formula": "CrCo5Pt6", "space_group": "Immm", "property": "magnetic ground state among collinear orders", "method": {"name": "r²SCAN", "program": "dft", "known_error": "On metals of V to Ni other than oxides and halides in our tests, it told rightly whether a magnet has a net moment or is an antiferromagnet in 82 of 96, made strong magnets' net moments 14% too large on average, and gave moments to 13 of 22 that have no magnetic order. Its competing phases and elements may have used any of our builds. Put on one zero, their energies agreed within 0.13 meV per atom in nine of ten, but about one magnetic run in fifty ended in another state."}, "notes": ["The moments are spins alone, and a site's is that within a sphere whose radius is about 0.4 of its atom's shortest bond.", "A label such as Co1 counts that element's sites, in the structure's order.", "The values with spin–orbit coupling rest on a further run, with no atom moved and the spins started along c. All the others leave it out.", "Moments that are too large can reverse the polarisation's sign, as they do in iron.", "r²SCAN puts the magnetic metals Cr, Fe and Co too low in energy beside many of their compounds, so one that has been made can seem unstable, most of all where that element is among its competing phases.", "In our tests r²SCAN made most magnetic metals' net moments too large, a few by over half. A weak moment can be several times too large, and even a large one may not be real."], "caution": "Some of these results are doubtful; see the notes after them.", "structure": {"cell": {"a": 3.808, "b": 7.479, "c": 11.436}, "sites": [["Cr", "2a", 0, 0, 0], ["Co", "2d", 0.5, 0, 0.5], ["Co", "4i", 0, 0, 0.3339], ["Co", "4j", 0.5, 0, 0.1706], ["Pt", "4h", 0, 0.2493, 0.5], ["Pt", "8l", 0, 0.2496, 0.1672]], "relaxed_in": "r²SCAN", "starting_structure": "a calculated one from the Alexandria database"}, "values": {"magnetic_order": "ferrimagnetic", "kind_of_order_is_decided_in_this_method": true, "net_moment_μB_per_formula_unit": 8.78, "magnetisation_T": 0.63, "site_moments_μB": {"Cr": -3.01, "Co1": 2.17, "Co2": 2.2, "Co3": 2.16, "Pt1": 0.27, "Pt2": 0.3}, "spin_polarisation_at_fermi_level_percent": -59, "with_spin_orbit": {"sizes_of_spin_moments_μB": {"Cr": 2.98, "Co": 2.17, "Pt": 0.29}, "net_spin_moment_μB_per_formula_unit": 8.78}, "without_it_on_the_same_k_points": {"sizes_of_spin_moments_μB": {"Cr": 3.0, "Co": 2.17, "Pt": 0.29}, "net_spin_moment_μB_per_formula_unit": 8.75}, "list_of_orders": [{"order": "the ground state's order (spins opposed in none of the Co2–Co3 pairs at 2.64 Å, all of the Co3–Cr pairs at 2.76 Å and all of the Co1–Cr pairs at 3.74 Å)", "energy_meV_per_magnetic_atom": -55}, {"order": "spins opposed in half of the Co2–Co3 pairs at 2.64 Å, half of the Co3–Cr pairs at 2.76 Å and none of the Co1–Cr pairs at 3.74 Å", "energy_meV_per_magnetic_atom": -13.0}, {"order": "spins opposed in none of the Co2–Co3 pairs at 2.64 Å, all of the Co3–Cr pairs at 2.76 Å and none of the Co1–Cr pairs at 3.74 Å", "energy_meV_per_magnetic_atom": -4.7}, {"order": "parallel spins", "energy_meV_per_magnetic_atom": 0}, {"order": "spins opposed in all of the Co2–Co3 pairs at 2.64 Å, none of the Co3–Cr pairs at 2.76 Å and all of the Co1–Cr pairs at 3.74 Å", "energy_meV_per_magnetic_atom": 52}]}, "ground_state": {"method": "r²SCAN", "program": "dft", "energy_above_hull_meV_per_atom": 19}, "notes_on_the_results": {"notes": ["By their coarse meshes of k-points, the list's energies can be several meV off.", "The polarisation is averaged over about 0.1 eV, and is negative since it favours the minority spin.", "Spins are parallel out to 2.69 Å, and opposed in all of the Co3–Cr pairs at 2.73 Å and in all of the Co1–Cr pairs at 3.74 Å.", "This is the lowest state found from 43 collinear starts. The list's distances and energies, per Cr or Co atom, are from rougher runs with fewer k-points, on the structure relaxed from parallel spins. With the two compared states relaxed and with the full k-points, this state lies 61 meV per Cr or Co atom below parallel spins. The list leaves out further states, from −2.2 up."]}}